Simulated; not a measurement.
{"formula": "VO(PO4)", "space_group": "P4/n", "property": "point defect", "of": {"defect": "F on O's site", "site": ["O", "8g", 0.0486, 0.7272, 0.7845]}, "method": {"name": "HSE06 supercell at one k-point, with the atoms held where r²SCAN+rVV10 left them after a search in PBEsol, and corrected for its size", "program": "VASP 6.6.1, with our DFT code for the band gap and the permittivities, and pydefect 0.10.1 for the correction", "known_error": "Twenty donors' levels were 0.13 eV from measured ones on average, but the eight deeper than 0.1 eV were 0.3 off and the worst 1.2."}, "notes": ["Charges from +1 to −1 were calculated, in a supercell of 84 atoms whose images lie 9.7 Å apart. There, at one mean-value k-point, away from Γ, VASP relaxed eleven defect structures with PBEsol, and then, with r²SCAN+rVV10, the best at each charge that the defect held. A relaxation stops, often at its first step in the second functional, once it is predicted to gain under 4 meV more in the first or 8 meV in the second, and that gain is counted. One that runs out of steps may have up to 50 meV left. The size correction (after Kumagai and Oba) uses a static permittivity of 3.8 to 18.3 by axis. Of two sites it is on the one that is lowest at a charge of +1, by 0.04 eV in PBEsol. Its other charges were started only there, and on another site its levels may differ.", "Only the nearest neighbours are listed, so longer bonds may be left out.", "In such a compound of V, HSE06's gap may be too wide as well as too narrow, and the levels' depths err with it.", "The remaining notes are on the crystal's structure and ground state.", "The gap in r²SCAN+rVV10 is typically 20 to 30% too narrow, by our tests."], "caution": "Some of these results are doubtful; see the notes after them.", "values": {"host_band_gap_eV": 3.1, "stable_charges": [1, 0], "further_charges_may_be_stable": true, "transition_levels": [{"charges": "+1/0", "above_valence_band_eV": 1.92, "below_conduction_band_eV": 1.18}]}, "structure": {"origin_choice": 2, "cell": {"a": 6.16, "c": 4.156}, "sites": [["V", "2c", 0.25, 0.25, 0.1235], ["P", "2a", 0.25, 0.75, 0], ["O", "2c", 0.25, 0.25, 0.7458], ["O", "8g", 0.0486, 0.7272, 0.7845]], "relaxed_in": "r²SCAN+rVV10", "starting_structure": "a calculated one from the Materials Project"}, "ground_state": {"method": "r²SCAN+rVV10", "program": "our DFT code", "energy_above_hull_meV_per_atom": 21, "magnetic_order": "none"}, "notes_on_the_results": {"notes": ["VASP then ran HSE06 on two of the defect's structures and on the perfect cell, with the atoms held. Those are the states that were stable in r²SCAN or might become so, and the hybrid hasn't tested any other charge. The valence-band top is the perfect cell's highest level, moved by r²SCAN's step from its k-point to the true top, and the gap of 3.1 eV is HSE06's by our DFT code.", "As the Fermi level rises through the gap, the defect's charge goes from +1 to 0. (+1/0) lies 1.92 eV above the valence-band top and 1.18 eV below the conduction-band bottom. No negative state was found to be stable in the gap (but no starting structure put a second electron into the first one's distortion).", "Counting from the valence-band top, the study from r²SCAN+rVV10's energies, in the same gap, has (+1/0) at 2.11 eV. That study's energy at a charge of 0 isn't plain r²SCAN's, whose self-interaction tends to spread a carrier. The trapped electron's energy is taken from its orbital, as calculated in the same structure without that carrier.", "At a charge of +1, it has 1 P at 1.61 Å and 1 V at 2.18 Å, where O had 1 P at 1.54 Å and 1 V at 1.88 Å. At a charge of 0, with one unpaired electron and 84% of the atoms' spin on one V, it has 1 P at 1.60 Å and 1 V at 2.12 Å, where O had 1 P at 1.54 Å and 1 V at 1.88 Å.", "At a charge of 0, HSE06 leaves a force of 1.1 eV/Å, net of any in the perfect cell, on an atom, so that state might gain up to some tenths of an eV by relaxing. With self-interaction taken out, the study in r²SCAN traps an electron 0.99 eV from the conduction-band bottom, at a charge of 0. Methods can differ by half an eV or more on such a carrier, even on one structure.", "At a charge of −1 the extra electrons spread widely from each of the search's usual starting structures that settled in PBEsol, whose conduction band lies too low. So four distorted starting structures were relaxed again at a k-point where that band lies 0.08 eV higher. None gave a settled structure with those electrons localised in the gap. A DX centre isn't ruled out.", "The remaining notes are on the crystal's structure and ground state.", "The crystal lies 21 meV per atom above another structure of this formula, one from the Materials Project in space group P4/n too but with its atoms arranged differently."]}, "run_times": {"this_property": ["Our DFT code, r²SCAN single point, 2 runs (14 atoms): 7 s (54 k-points) and 11 s (216 k-points) on 4 vCPUs (AMD EPYC).", "Our DFT code, r²SCAN single point with band energies, 3 runs (14 atoms): from 6 s (54 k-points, bands at 6 k-points) to 12 s (54 k-points, bands at 67 k-points) on 4 vCPUs (AMD EPYC), summing to 28 s.", "Our DFT code, HSE06 single point with band energies (14 atoms, 54 k-points, bands at 1 k-point): 34 s on 16 vCPUs (AMD EPYC).", "Our DFT code, r²SCAN DFPT Γ-point phonons, permittivity and Born charges with their ground state (14 atoms, 90 k-points, further k-points of its own for the field's response): 34 s on 16 vCPUs (AMD EPYC).", "pydefect, finite-size charge corrections, 14 runs: 2 to 3 s each on 4 vCPUs, summing to 32 s.", "Its runs, timed or not, include those on the perfect crystal, and the semilocal search for the defect's structures."]}}